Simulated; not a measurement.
{"material": "amorphous Zn₅₀Ge₂₆In₁₃Sn₁₁ oxide", "nominal_atomic_percent": {"Ge": 10.68, "In": 5.34, "O": 58.93, "Sn": 4.52, "Zn": 20.53}, "how_its_cells_were_made": "The learned potential PET-MAD-S 1.6 cooled 6 melts of about 100 atoms (starting temperature 3300 to 3700 K) at 72 to 82 K/ps, with its pressure corrected to DFT's, to 45% of their starting temperature, and then to 300 K in a few ps. VASP, in r²SCAN+rVV10 without spin, then relaxed each glass's atoms and volume at 0 K. Springs kept the hot anions from pairing. So fast a quench leaves more disorder than a real glass has, and the composition may really crystallise or unmix.", "cell": "Number 3 of 6. One cell's values scatter about the glass's.", "atoms_in_the_cell": {"Ge": 10, "In": 6, "O": 60, "Sn": 5, "Zn": 21}, "structure": {"method": "A learned potential's quench, last relaxed in r²SCAN+rVV10 by our DFT code.", "cubic_cell_side_angstrom": 10.879, "positions_angstrom": {"Ge": [[9.22, 2.29, 3.71], [6.29, 0.41, 0.48], [8.54, 7.11, 4.31], [4.43, 5.69, 6.9], [1.26, 1.2, 10.08], [3.6, 9.54, 7.02], [2.05, 6.33, 4.95], [5.22, 3.5, 9.97], [9.53, 1.96, 7.61], [9.08, 6.66, 10.29]], "In": [[1.08, 1.23, 5.06], [0.16, 8.98, 10.63], [3.58, 1.95, 7.41], [0.7, 10.05, 7.51], [1.0, 3.12, 2.21], [6.72, 4.84, 4.02]], "O": [[7.4, 9.14, 7.05], [4.62, 10.83, 0.79], [5.0, 8.28, 10.88], [9.38, 0.56, 3.79], [2.19, 8.49, 6.95], [5.59, 1.37, 7.48], [7.74, 1.17, 1.23], [9.95, 10.27, 1.05], [4.64, 4.92, 0.11], [7.51, 2.72, 3.79], [3.76, 3.16, 9.1], [2.26, 2.15, 3.46], [3.7, 6.59, 5.53], [9.32, 4.91, 10.8], [8.73, 6.23, 8.55], [2.03, 4.84, 4.02], [8.97, 6.84, 5.99], [6.01, 6.37, 7.09], [6.6, 4.33, 9.3], [9.19, 1.95, 9.33], [1.1, 10.41, 3.91], [2.06, 2.8, 6.14], [2.78, 0.54, 9.54], [0.06, 8.12, 8.37], [3.54, 6.09, 8.38], [10.5, 7.14, 0.46], [7.05, 4.65, 1.89], [10.52, 2.86, 4.77], [9.81, 3.71, 7.48], [4.72, 4.33, 3.4], [8.26, 1.31, 6.61], [5.7, 2.26, 0.23], [4.85, 9.36, 5.88], [4.12, 9.24, 3.27], [6.75, 7.01, 4.29], [0.98, 2.72, 9.3], [1.93, 9.55, 0.98], [1.01, 5.5, 9.47], [4.27, 4.03, 6.42], [4.47, 9.62, 8.54], [6.74, 0.19, 4.75], [1.36, 7.6, 4.0], [1.14, 5.88, 6.44], [2.32, 8.08, 9.78], [2.94, 6.81, 1.43], [9.8, 3.07, 2.2], [2.6, 0.13, 6.73], [8.96, 5.58, 3.59], [0.05, 1.09, 6.98], [10.0, 9.44, 6.25], [7.61, 6.96, 0.36], [4.58, 1.74, 4.97], [8.88, 8.52, 9.66], [1.01, 1.45, 0.9], [2.0, 4.36, 0.98], [6.96, 3.95, 5.97], [6.93, 9.71, 1.47], [7.02, 10.67, 9.85], [9.12, 8.64, 3.69], [0.22, 10.75, 9.47]], "Sn": [[3.41, 3.38, 4.61], [1.66, 6.9, 8.2], [9.02, 8.05, 7.58], [3.5, 9.7, 10.41], [6.51, 1.97, 5.72]], "Zn": [[8.54, 10.2, 2.45], [2.55, 8.42, 2.58], [3.68, 5.1, 1.97], [0.02, 8.95, 4.51], [4.9, 10.62, 4.31], [7.07, 8.72, 10.57], [5.26, 8.91, 1.89], [0.4, 4.04, 6.23], [6.17, 7.97, 5.93], [7.47, 4.99, 7.57], [1.27, 6.17, 0.58], [9.06, 0.58, 10.64], [0.76, 10.79, 2.07], [9.03, 4.92, 1.81], [7.0, 2.82, 1.72], [10.22, 3.92, 9.45], [8.43, 10.45, 5.5], [2.27, 4.07, 9.89], [6.58, 5.44, 0.17], [3.89, 6.75, 10.43], [6.31, 10.51, 8.02]]}}, "density": {"method": "The volume that VASP's r²SCAN+rVV10 gave after the learned potential's quench.", "known_error": "It was 4% from the measured density (root mean square) in 45 oxide glasses and dense films.", "g_per_cm3": 5.6}, "thermal_conductivity": {"method": "Calculated by the harmonic theory of Allen and Feldman, in r²SCAN+rVV10 without spin, by our plane-wave PAW DFT code. That relaxed the cell's atoms again at its volume, to 0.003 eV/Å, and found its force constants by perturbation theory, at 500 eV and Γ. They were interpolated to 4×4×4 wavevectors, with the long-ranged forces of the Born charges. A mode's diffusivity sums its couplings to the others by the heat flux, and we gave that sum's delta function a Gaussian's standard deviation of 0.99 meV, which is four spacings of the lower half of the modes. The modes have Bose–Einstein statistics, and the structure is frozen at every temperature. Anharmonicity, the long free paths of sound waves, any electrons' heat and a film's interfaces are left out.", "known_error": "It usually reads low, and it failed its check on films. For about 55 bulk oxide glasses at room temperature, it gave a median 0.8 of the measured value, and 0.65 to 1.1 for eight in ten. About a quarter of those were measured as diffusivities, which we multiplied by our own heat capacities. For 19 oxide and nitride films the median was 0.8 too, but that range was 0.5 to 1.6, and it predicted the changes between one laboratory's films no better than assuming none. In–Zn and In–Ga–Zn oxides read 0.45 to 0.75, and no oxide of Hf or Zr could be checked. Other temperatures are nearly unchecked, and the cold values can be much lower still, as Si₃N₄'s was at 100 K.", "at_300_k_w_per_m_k": 0.686, "along_x_y_and_z_at_300_k_w_per_m_k": [0.679, 0.735, 0.644], "by_temperature_w_per_m_k": {"100 K": 0.409, "150 K": 0.526, "200 K": 0.601, "250 K": 0.651, "300 K": 0.686, "400 K": 0.728, "500 K": 0.751, "600 K": 0.765}}, "dielectric_response": {"method": "Perturbation theory in r²SCAN+rVV10 by our DFT code, on a shifted 2×2×2 mesh, with the ions' part from the harmonic modes at Γ. One soft mode can dominate that part in a cell.", "known_error": "These weren't themselves checked against measurements. In 356 oxide cells both constants were a median 2% above those of a method in VASP, whose static constant erred by about 25% against measured oxides. That one was 1.6 to 1.8 times too high for five of nine films with much La or Zr, and only 0.4 to 0.6 of the four highest measured constants, those of Nb₂O₅, SrTa₂O₆, LaLuO₃ and a bismuth borate.", "electronic_dielectric_constant": 3.85, "static_dielectric_constant": 13.6, "mean_born_charges_e": {"Ge": 3.29, "In": 3.26, "O": -1.96, "Sn": 3.94, "Zn": 2.17}}, "run_times": ["r²SCAN+rVV10 relaxation, perturbation theory with a field and Allen–Feldman sums in our DFT code (102 atoms): 608 s on 16 vCPUs (AMD EPYC)."]}